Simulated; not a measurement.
{"formula": "LaCuSeS", "space_group": "P2_1/c", "property": "large polarons", "method": {"name": "r²SCAN, by Fröhlich's model and Feynman's solution of it, from the band masses, the Born charges and the vibrations at Γ", "program": "dft", "known_error": "In our tests on six simple semiconductors and halides, the electrons' coupling lay within 20% of the value that follows from measurements in five (listed by Devreese, arXiv:cond-mat/0004497) and was half of it in CuCl (whose measured phonon we took from memory), and holes, edges of d or f bands and compounds of Pb, Bi or Po weren't tested."}, "notes": ["Spin–orbit coupling is left out. Where an edge is made of the levels of Se, other than s levels, it can change that carrier's mass severalfold, and the other values change with the mass.", "Masses are in electron masses, at the polar phonons' energy from each band edge, and α is the Fröhlich coupling. The model leaves out short-range forces, which can trap a carrier whatever its α.", "The remaining notes are on the crystal's structure and ground state.", "r²SCAN puts Cu's and Ag's filled d levels too high, so such a compound's gap is typically 0.6 to 1.1 eV too narrow, and can close."], "caution": "Some of these results are doubtful; see the notes after them.", "structure": {"cell": {"a": 6.519, "b": 7.499, "c": 7.166, "beta": 96.47}, "sites": [["La", "4e", 0.1724, 0.0437, 0.2898], ["Cu", "4e", 0.4302, 0.6626, 0.4551], ["Se", "4e", 0.396, 0.1101, 0.7237], ["S", "4e", 0.0935, 0.7267, 0.4999]], "relaxed_in": "r²SCAN", "starting_structure": "a guess, made by putting other elements into another crystal's structure, and relaxing or resizing it with learned potentials"}, "values": {"electron_frohlich_coupling": 0.956, "electron_polaron_binding_meV": 25, "electron_polaron_mass_m_e": 0.51, "hole_frohlich_coupling": 1.02, "hole_polaron_binding_meV": 27, "hole_polaron_mass_m_e": 0.56, "mean_longitudinal_polar_phonon_meV": 26}, "ground_state": {"method": "r²SCAN", "program": "dft", "energy_above_hull_meV_per_atom": 0, "magnetic_order": "none"}, "notes_on_the_results": {"notes": ["ε∞ is 9.07 and ε₀ is 19.7, and 1/ε∞ − 1/ε₀, as a mean over directions, is 0.0594. The longitudinal polar modes that screen most lie between 14 and 37 meV.", "Electrons, at Γ: the conductivity mass is 0.42, and α uses ⟨√m⟩² = 0.47. Summed over the polar modes, α is 0.96, and with a mean phonon of 26 meV the length √(ħ/2mω) is 17.6 Å. The polaron is bound by 25.0 meV, and its mass is 0.51. With the band's anisotropy, the coupling is taken to add to the polaron's mass as α = 1.13 would in a round band. By direction and band, the masses run from about 0.25 to 1.5 or more, so one mass stands for them only roughly.", "Holes, at Γ: the conductivity mass is 0.44, and α uses ⟨√m⟩² = 0.55. Summed over the polar modes, α is 1.02, and with a mean phonon of 26 meV the length √(ħ/2mω) is 16.3 Å. The polaron is bound by 26.9 meV, and its mass is 0.56. With the band's anisotropy, the coupling is taken to add to the polaron's mass as α = 1.36 would in a round band. By direction and band, the masses run from about 0.19 to 1.3 or more, so one mass stands for them only roughly.", "With so narrow a calculated gap, ε∞ and a light band's mass can be far off, and the polarons' values with them."]}, "run_times": {"this_property": ["r²SCAN DFPT Γ-point phonons, permittivity and Born charges with their ground state (16 atoms, 72 k-points, 252-point k-mesh for the density and further k-points of its own for the field's response): 4.8 min on 16 vCPUs (Intel Xeon).", "r²SCAN single point with band energies (16 atoms, 36 k-points, bands at 105 k-points): 22 s on 16 vCPUs (Intel Xeon).", "Together these used 83 vCPU-minutes."]}}